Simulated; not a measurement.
{"formula": "LaRu2GeP", "space_group": "I4mm", "property": "surface energy and work function", "of": {"face": "(0 0 1)", "terminations": ["half a plane of La, with P at 1.44 Å beneath it as cut", "half a plane of La, with Ge at 1.40 Å beneath it as cut"]}, "method": {"name": "r²SCAN on a slab", "program": "dft", "known_error": "In our r²SCAN tests, work functions were 0.2 eV too low on average and up to 0.7 (37 faces of 16 crystals), and five elements' mean surface energies within 21% of measurement; compounds' are untested."}, "notes": ["The surface stress is rough: in our test on one face of a metal, it went from 0.8 to 1.9 N/m with the mesh and the thickness.", "The cut leaves half of one plane on each side, and a face that ends in a whole plane can have very different values.", "The cut breaks 22.9 La–Ru (3.23 to 3.40 Å), 11.5 La–Ge (3.27 Å) and 11.5 La–P (3.28 Å) bonds per nm², besides 5.7 Ge–P (2.84 Å) contacts, for the two new faces together.", "The slab's two sides differ, so its energy and stress are their means, and any pair of numbers is in the order of the terminations.", "The slab is bare and stoichiometric. A learned potential (PET-OMat) chose its cut and starting positions, from which r²SCAN relaxed it, with its middle held. A reconstruction may have been missed, and no other thickness was tried."], "structure": {"cell": {"a": 4.176, "c": 10.287}, "sites": [["La", "2a", 0, 0, 0], ["Ru", "4b", 0, 0.5, 0.2394], ["Ge", "2a", 0, 0, 0.3641], ["P", "2a", 0, 0, 0.6397]], "relaxed_in": "r²SCAN", "starting_structure": "a calculated one from the Open Quantum Materials Database", "slab": {"atoms": 30, "thickness_A": 15.4, "surface_cell": {"a": 5.91, "b": 5.91, "gamma": 90.0}}}, "values": {"mean_surface_energy_J_per_m2": 1.2, "work_function_eV": [1.65, 2.02], "mean_tensile_surface_stress_averaged_over_directions_N_per_m": 1.0, "outer_atoms_move_out_from_slab_middle_A": [{"La": -0.38}, {"La": -0.41}]}, "ground_state": {"method": "r²SCAN", "program": "dft", "energy_above_hull_meV_per_atom": 0, "magnetic_order": "none"}, "notes_on_the_results": {"notes": ["Another cut of this face gives 1.15 J/m², as the mean of its two sides."]}, "run_times": {"this_property": ["The learned potential PET-OMat, first guess at the structure, which DFT may not use (5 atoms): 9 s on 4 vCPUs (AMD EPYC).", "The learned potential PET-OMat, screening and relaxations of candidate slabs, 3 runs (at most 112 atoms): from 34 s (1 face) to 2.9 min (12 faces) on 16 vCPUs, summing to 4.0 min.", "r²SCAN relaxation in a fixed cell, 5 runs (cell with vacuum): from 21 s (15 atoms, 81 k-points, 4 steps) to 2.1 min (30 atoms, 45 k-points, 5 steps) on 16 vCPUs (Intel Xeon), summing to 6.2 min.", "r²SCAN single point, 4 runs: from 31 s (5 atoms, 13×13×13 k-mesh) to 2.6 min (5 atoms, 2,275 k-points) on 4 vCPUs (Intel Xeon), summing to 5.7 min.", "r²SCAN single point, 5 runs: from 30 s (20 atoms, 169 k-points, cell with vacuum) to 1.8 min (30 atoms, 91 k-points, cell with vacuum) on 16 vCPUs, summing to 4.8 min.", "Together these used 4.4 vCPU-hours.", "These runs were for 5 cuts of its faces together."]}}